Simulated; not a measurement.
{"formula": "Sc2Au2GeSi", "space_group": "Pm", "property": "orbital make-up of the electronic states", "method": {"name": "r²SCAN, with Löwdin's projections of the states", "program": "our DFT code", "known_error": "In our tests on 61 crystals, our DFT code and VASP agreed within 0.05 eV on a centre and 1 point on a share nine times in ten, but another choice of orbitals often changes a share by 10 to 60% of itself, and typically moves a centre by 0.1 eV, or by 0.3 for an early metal's d and 0.7 for a metal's p."}, "notes": ["Our DFT code projects the states on free atoms' orbitals, made orthogonal by Löwdin's method, and our own script averages over energy, so counts and shares are approximate.", "A shell's centre is the mean energy of the middle 80% of its filled states, over all its element's atoms, and its marks are the means around their 10% and 90% points. Its count includes its share of the bonds, so a formally empty shell has one too.", "Energies are from the valence-band top, and states are counted down to −12 eV, or −17 for Sc 3d, Ge 4s, Ge 4p and Si 3p. A shell may have gaps between its marks, so its centre is a mean and needn't be a level. Weight in a distant band can pull a mark far out, and the centre too.", "The shares of the highest filled and the lowest empty state are means over any states that are degenerate with them. Those within 0.3 eV can differ, since a flatter band nearby can outweigh that state.", "The rest of the states lies in shells that aren't named, such as most elements' outer s, or in no orbital, as between the atoms. Most metals' empty p shells aren't projected on, so their neighbours' counts and shares take in part of that weight.", "The d shell of Sc is wide enough to take in part of the neighbours' states, so its weight in the filled states can be too high.", "These states are calculated without spin–orbit coupling, which would split Au 5d, and could mix or swap the make-up of the band edges.", "The remaining notes are on the crystal's structure and ground state.", "The ground state's band edges weren't searched for again with spin–orbit coupling, so its gap with that may be too wide. The ground state's two gaps alone don't show whether spin–orbit coupling has inverted the bands.", "In an intermetallic compound, boride, carbide or silicide of a transition metal, the gap in r²SCAN can be too wide as well as too narrow.", "With spin–orbit coupling a gap in r²SCAN is usually too narrow, unless the bands are inverted, so it needn't be nearer the real one than the gap without."], "structure": {"cell": {"a": 10.73, "b": 4.38, "c": 10.731, "beta": 109.47}, "sites": [["Sc", "1a", 0, 0, 0], ["Sc", "1a", 0.2458, 0, 0.7461], ["Sc", "1a", 0.4953, 0, 0.4972], ["Sc", "1a", 0.7422, 0, 0.2465], ["Sc", "1b", 0.1192, 0.5, 0.3755], ["Sc", "1b", 0.3704, 0.5, 0.1206], ["Sc", "1b", 0.6247, 0.5, 0.8731], ["Sc", "1b", 0.869, 0.5, 0.6209], ["Au", "1a", 0.2492, 0, 0.4973], ["Au", "1a", 0.4932, 0, 0.2502], ["Au", "1a", 0.7529, 0, 0.0026], ["Au", "1a", 0.9956, 0, 0.7474], ["Au", "1b", 0.1224, 0.5, 0.1296], ["Au", "1b", 0.3727, 0.5, 0.8668], ["Au", "1b", 0.6163, 0.5, 0.6182], ["Au", "1b", 0.864, 0.5, 0.3673], ["Ge", "1a", 0.4971, 0, 0.9971], ["Ge", "1a", 0.7459, 0, 0.7478], ["Ge", "1a", 0.9944, 0, 0.4965], ["Ge", "1b", 0.1221, 0.5, 0.8738], ["Si", "1a", 0.2458, 0, 0.2486], ["Si", "1b", 0.3708, 0.5, 0.6217], ["Si", "1b", 0.6185, 0.5, 0.3713], ["Si", "1b", 0.8723, 0.5, 0.1235]], "relaxed_in": "r²SCAN", "starting_structure": "a calculated one from the Open Quantum Materials Database"}, "values": {"filled_shells": {"Sc 3d": {"electrons_per_atom": 1.9, "centre_eV": -2.66, "lower_mark_eV": -6.9, "upper_mark_eV": -0.6}, "Au 5d": {"electrons_per_atom": 9.4, "centre_eV": -5.93, "lower_mark_eV": -6.6, "upper_mark_eV": -4.8}, "Ge 4s": {"electrons_per_atom": 1.6, "centre_eV": -8.79, "lower_mark_eV": -10.2, "upper_mark_eV": -3.9}, "Ge 4p": {"electrons_per_atom": 3.4, "centre_eV": -2.92, "lower_mark_eV": -6.4, "upper_mark_eV": -1.0}, "Si 3p": {"electrons_per_atom": 3.3, "centre_eV": -3.04, "lower_mark_eV": -6.5, "upper_mark_eV": -1.1}}, "shares_within_0.3_eV_of_the_valence_band_top_percent": {"Sc 3d": 69, "Ge 4p": 10, "Si 3p": 9, "Au 5d": 1, "the rest": 10}, "shares_within_0.3_eV_of_the_conduction_band_bottom_percent": {"Sc 3d": 58, "Si 3p": 12, "Au 5d": 12, "Ge 4p": 11, "the rest": 6}, "shares_of_the_highest_filled_state_percent": {"Sc 3d": 81, "Ge 4p": 4, "Si 3p": 4, "the rest": 11}, "shares_of_the_lowest_empty_state_percent": {"Sc 3d": 58, "Si 3p": 13, "Au 5d": 12, "Ge 4p": 12, "the rest": 5}}, "ground_state": {"method": "r²SCAN", "program": "our DFT code", "energy_above_hull_meV_per_atom": 38, "magnetic_order": "none"}, "run_times": {"this_property": ["Our DFT code, r²SCAN single point with density of states (24 atoms, 63 k-points, 468-point k-mesh for the density of states): 5.3 min on 16 vCPUs (Intel Xeon)."]}}